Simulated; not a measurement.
{"formula": "SrPd3Tl2", "space_group": "P6/mmm", "property": "orbital make-up of the electronic states", "method": {"name": "r²SCAN, with Löwdin's projections of the states", "program": "our DFT code", "known_error": "In our tests on 61 crystals, our DFT code and VASP agreed within 0.05 eV on a centre and 1 point on a share nine times in ten, but another choice of orbitals often changes a share by 10 to 60% of itself, and typically moves a centre by 0.1 eV, or by 0.3 for an early metal's d and 0.7 for a metal's p."}, "notes": ["Our DFT code projects the states on free atoms' orbitals, made orthogonal by Löwdin's method, and our own script averages over energy, so counts and shares are approximate.", "A shell's centre is the mean energy of the middle 80% of its filled states, over all its element's atoms, and its marks are the means around their 10% and 90% points. Its count includes its share of the bonds, so a formally empty shell has one too.", "Energies are from the Fermi level, and states are counted down to −12 eV, or −17 for Tl 6s and Tl 6p. A shell may have gaps between its marks, so its centre is a mean and needn't be a level. Weight in a distant band can pull a mark far out, and the centre too.", "Densities of states are of both spins, and are converged to about 5%, except beside narrow peaks and in dips. Those at the Fermi level are averaged over about 0.1 eV, so beside a steep edge they take in its tail.", "The rest of the states lies in shells that aren't named, such as most elements' outer s, or in no orbital, as between the atoms. Most metals' empty p shells aren't projected on, so their neighbours' counts and shares take in part of that weight.", "The empty d shell of Sr is projected on for the shares, and not for the counts.", "The d shell of Sr is wide enough to take in part of the neighbours' states, so its weight at the Fermi level can be too high.", "These states are calculated without spin–orbit coupling, which would split Tl 6p."], "caution": "The crystal's structure or ground state is in some doubt; see the notes after the results.", "values": {"filled_shells": {"Pd 4d": {"electrons_per_atom": 9.4, "centre_eV": -2.79, "lower_mark_eV": -4.0, "upper_mark_eV": -1.7}, "Tl 6s": {"electrons_per_atom": 1.4, "centre_eV": -7.2, "lower_mark_eV": -8.9, "upper_mark_eV": -2.3}, "Tl 6p": {"electrons_per_atom": 2.2, "centre_eV": -2.81, "lower_mark_eV": -6.1, "upper_mark_eV": -0.5}}, "states_at_the_fermi_level_per_eV_per_atom": 0.24, "mean_states_per_eV_per_atom_in_ranges_from_the_fermi_level": {"−1.5 to 0 eV": 0.42, "−0.3 to 0 eV": 0.28, "0 to 0.3 eV": 0.28, "0 to 1.5 eV": 0.44}, "shares_at_the_fermi_level_percent": {"Tl 6p": 43, "Pd 4d": 30, "Sr 4d": 11, "Tl 6s": 5, "the rest": 10}, "states_at_the_fermi_level_per_eV_per_atom_of_its_element": {"Sr 4d": 0.16, "Pd 4d": 0.14, "Tl 6s": 0.038, "Tl 6p": 0.31}}, "structure": {"cell": {"a": 5.895, "c": 4.367}, "sites": [["Sr", "1a", 0, 0, 0], ["Pd", "3g", 0.5, 0, 0.5], ["Tl", "2c", "1/3", "2/3", 0]], "relaxed_in": "r²SCAN", "starting_structure": "a calculated one from the Alexandria database"}, "ground_state": {"method": "r²SCAN", "program": "our DFT code", "energy_above_hull_meV_per_atom": 23, "magnetic_order": "none"}, "notes_on_the_results": {"notes": ["Within 1.5 eV of the Fermi level the density of states, per eV and atom and averaged over about 0.1 eV, is highest (0.68) at +0.95 eV. Within 1.5 eV of the Fermi level it is lowest (0.23) at +0.05 eV.", "The remaining notes are on the crystal's structure and ground state.", "The crystal lies 23 meV per atom above another structure of this formula, one from our own calculations in space group P6mm."]}, "run_times": {"this_property": ["Our DFT code, r²SCAN single point with density of states, 2 runs (6 atoms, 392 k-points, 2,535-point k-mesh for the density of states): 42 to 55 s each on 4 vCPUs (Intel Xeon).", "Of these, the runs added for the analysis of the shells (methods run: r²SCAN) used 3.7 vCPU-minutes.", "Of these, the runs added for the analysis of the Fermi level (methods run: r²SCAN) used 2.8 vCPU-minutes.", "A calculation may also rest on runs that weren't added for it."]}}